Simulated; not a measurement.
{"series": "A free film of a compound in the phase polar orthorhombic (Pca2₁) with (101) faces, 8 layers of cations thick, at +3% biaxial strain, with 1 × (OH⁻ added on the polarisation's positive face and H⁺ added on its negative one) in the cell", "what_changes": "the compound", "about": "These values are gathered from the members' own records, and the series may have further members that aren't given here. A pair of members is compared in the methods that have both. The methods disagree on it if two put it in opposite orders, each by more than any stated margin, and it's otherwise too close to tell if one is within that margin. Signs are counted likewise. A percentage is null where the mean size is within the margin. Agreement between methods doesn't show that they're right.", "quantities": [{"quantity": "the mean surface energy of its two faces, against free H2O at 0 K, in J/m²", "methods_and_checks": ["Single points, in VASP unless another code is named, on r²SCAN+rVV10 structures that the learned potential PET-MAD searched, at 0 K with static nuclei. One-shot HSE06 is HSE06's energy and levels on r²SCAN+rVV10's orbitals, without self-consistency. It hasn't been checked against measurements. A search with twice the effort, from another seed, found a lower form, by over 0.02 J/m², in 3 of 34 films with an ending or moved ions that keep their phase. The largest gain was 0.09 J/m², or 8% of their mean surface energy. The records give the forms so found, but a film with no such start may have missed as much."], "members": [{"member": "HfO2", "note": "The bare film that its change counts from is only metastable, 0.20 J/m² over one that has left the phase, in r²SCAN+rVV10.", "r²SCAN+rVV10": 1.532, "r²SCAN": 1.313, "PBEsol": 1.217, "LDA": 1.359, "one-shot HSE06": 1.201, "HSE06": 1.196}, {"member": "ZrO2", "note": "The bare film that its change counts from is only metastable, 0.12 J/m² over one that has left the phase, in r²SCAN+rVV10.", "r²SCAN+rVV10": 1.382, "r²SCAN": 1.182, "PBEsol": 1.097, "LDA": 1.245, "one-shot HSE06": 1.094, "HSE06": 1.092}, {"member": "Hf0.5Zr0.5O2", "note": "Its faces have over 11 μC/cm² of uncancelled charge. The bare film that its change counts from is only metastable, 0.12 J/m² over one that has left the phase, in r²SCAN+rVV10."}], "agreement": {"margin": 0.02, "all methods": {"on_each_member's_sign": {"agree": 2, "disagree": 0}, "on_each_pair's_order": {"agree": 1, "disagree": 0}}, "r²SCAN against r²SCAN+rVV10": {"on_each_member's_sign": {"agree": 2, "disagree": 0}, "on_each_pair's_order": {"agree": 1, "disagree": 0}, "mean_difference": -0.21, "mean_absolute_difference_as_percent_of_the_mean_size": 14.4, "mean_absolute_difference_in_changes_between_members_as_percent_of_their_mean_size": 12.7}, "PBEsol against r²SCAN+rVV10": {"on_each_member's_sign": {"agree": 2, "disagree": 0}, "on_each_pair's_order": {"agree": 1, "disagree": 0}, "mean_difference": -0.3, "mean_absolute_difference_as_percent_of_the_mean_size": 20.6, "mean_absolute_difference_in_changes_between_members_as_percent_of_their_mean_size": 20.0}, "LDA against r²SCAN+rVV10": {"on_each_member's_sign": {"agree": 2, "disagree": 0}, "on_each_pair's_order": {"agree": 1, "disagree": 0}, "mean_difference": -0.155, "mean_absolute_difference_as_percent_of_the_mean_size": 10.6, "mean_absolute_difference_in_changes_between_members_as_percent_of_their_mean_size": 24.0}, "one-shot HSE06 against r²SCAN+rVV10": {"on_each_member's_sign": {"agree": 2, "disagree": 0}, "on_each_pair's_order": {"agree": 1, "disagree": 0}, "mean_difference": -0.309, "mean_absolute_difference_as_percent_of_the_mean_size": 21.2, "mean_absolute_difference_in_changes_between_members_as_percent_of_their_mean_size": 28.7}, "HSE06 against r²SCAN+rVV10": {"on_each_member's_sign": {"agree": 2, "disagree": 0}, "on_each_pair's_order": {"agree": 1, "disagree": 0}, "mean_difference": -0.313, "mean_absolute_difference_as_percent_of_the_mean_size": 21.5, "mean_absolute_difference_in_changes_between_members_as_percent_of_their_mean_size": 30.7}}}, {"quantity": "the film's energy over the compound's usual crystal, against free H2O at 0 K, in meV per cation", "methods_and_checks": ["Single points, in VASP unless another code is named, on r²SCAN+rVV10 structures that the learned potential PET-MAD searched, at 0 K with static nuclei. One-shot HSE06 is HSE06's energy and levels on r²SCAN+rVV10's orbitals, without self-consistency. It hasn't been checked against measurements. A search with twice the effort, from another seed, found a lower form, by over 0.02 J/m², in 3 of 34 films with an ending or moved ions that keep their phase. The largest gain was 0.09 J/m², or 8% of their mean surface energy. The records give the forms so found, but a film with no such start may have missed as much."], "members": [{"member": "HfO2", "note": "The bare film that its change counts from is only metastable, 0.20 J/m² over one that has left the phase, in r²SCAN+rVV10.", "r²SCAN+rVV10": 576.2, "r²SCAN": 514.6, "PBEsol": 490.7, "LDA": 558.2, "one-shot HSE06": 495.7, "HSE06": 494.5}, {"member": "ZrO2", "note": "The bare film that its change counts from is only metastable, 0.12 J/m² over one that has left the phase, in r²SCAN+rVV10.", "r²SCAN+rVV10": 521.4, "r²SCAN": 463.9, "PBEsol": 457.3, "LDA": 522.2, "one-shot HSE06": 462.1, "HSE06": 461.2}, {"member": "Hf0.5Zr0.5O2", "note": "Its faces have over 11 μC/cm² of uncancelled charge. The bare film that its change counts from is only metastable, 0.12 J/m² over one that has left the phase, in r²SCAN+rVV10.", "r²SCAN+rVV10": 543.3, "r²SCAN": 483.6, "PBEsol": 470.2, "LDA": 536.0, "one-shot HSE06": 475.1, "HSE06": 473.9}], "agreement": {"margin": 3.0, "all methods": {"on_each_member's_sign": {"agree": 3, "disagree": 0}, "on_each_pair's_order": {"agree": 3, "disagree": 0}}, "r²SCAN against r²SCAN+rVV10": {"on_each_member's_sign": {"agree": 3, "disagree": 0}, "on_each_pair's_order": {"agree": 3, "disagree": 0}, "mean_difference": -59.6, "mean_absolute_difference_as_percent_of_the_mean_size": 10.9, "mean_absolute_difference_in_changes_between_members_as_percent_of_their_mean_size": 7.5}, "PBEsol against r²SCAN+rVV10": {"on_each_member's_sign": {"agree": 3, "disagree": 0}, "on_each_pair's_order": {"agree": 3, "disagree": 0}, "mean_difference": -74.2, "mean_absolute_difference_as_percent_of_the_mean_size": 13.6, "mean_absolute_difference_in_changes_between_members_as_percent_of_their_mean_size": 39.1}, "LDA against r²SCAN+rVV10": {"on_each_member's_sign": {"agree": 3, "disagree": 0}, "on_each_pair's_order": {"agree": 3, "disagree": 0}, "mean_difference": -8.17, "mean_absolute_difference_as_percent_of_the_mean_size": 1.6, "mean_absolute_difference_in_changes_between_members_as_percent_of_their_mean_size": 34.3}, "one-shot HSE06 against r²SCAN+rVV10": {"on_each_member's_sign": {"agree": 3, "disagree": 0}, "on_each_pair's_order": {"agree": 3, "disagree": 0}, "mean_difference": -69.3, "mean_absolute_difference_as_percent_of_the_mean_size": 12.7, "mean_absolute_difference_in_changes_between_members_as_percent_of_their_mean_size": 38.7}, "HSE06 against r²SCAN+rVV10": {"on_each_member's_sign": {"agree": 3, "disagree": 0}, "on_each_pair's_order": {"agree": 3, "disagree": 0}, "mean_difference": -70.4, "mean_absolute_difference_as_percent_of_the_mean_size": 12.9, "mean_absolute_difference_in_changes_between_members_as_percent_of_their_mean_size": 39.2}}}, {"quantity": "the film's gap, in eV", "methods_and_checks": ["Single points, in VASP unless another code is named, on r²SCAN+rVV10 structures that the learned potential PET-MAD searched, at 0 K with static nuclei. One-shot HSE06 is HSE06's energy and levels on r²SCAN+rVV10's orbitals, without self-consistency. The crystals' ionisation energies in HSE06, one-shot or self-consistent, against 9 from photoemission on oxides and GaN: 7% off on average (our mark is 10%), and 3 are too large in size; the changes between them are 71% off (mark 50%), and 24 of 27 go the right way. This missed our marks. A search with twice the effort, from another seed, found a lower form, by over 0.02 J/m², in 3 of 34 films with an ending or moved ions that keep their phase. The largest gain was 0.09 J/m², or 8% of their mean surface energy. The records give the forms so found, but a film with no such start may have missed as much. With hydrogen on the faces, the levels depend on which of several nearly tied arrangements is lowest. In 33 of our first 94 watered films with several forms, those within 0.1 eV of each other differed by over 0.5 eV in the vacuum's step, and by up to 1.9 eV, or 30% of an ionisation energy. One-shot gaps are wider than self-consistent ones by 10% in TiO2, 32% in CeO2, and within 5% of them in our other compounds that had both."], "members": [{"member": "HfO2", "note": "The bare film that its change counts from is only metastable, 0.20 J/m² over one that has left the phase, in r²SCAN+rVV10.", "r²SCAN+rVV10": 3.62, "one-shot HSE06": 4.63, "HSE06": 4.39}, {"member": "ZrO2", "note": "The bare film that its change counts from is only metastable, 0.12 J/m² over one that has left the phase, in r²SCAN+rVV10.", "r²SCAN+rVV10": 3.49, "one-shot HSE06": 4.68, "HSE06": 4.43}, {"member": "Hf0.5Zr0.5O2", "note": "Its faces have over 11 μC/cm² of uncancelled charge. The bare film that its change counts from is only metastable, 0.12 J/m² over one that has left the phase, in r²SCAN+rVV10.", "r²SCAN+rVV10": 3.64, "one-shot HSE06": 4.76, "HSE06": 4.49}], "agreement": {"margin": 0.05, "all methods": {"on_each_member's_sign": {"agree": 3, "disagree": 0}, "on_each_pair's_order": {"agree": 1, "disagree": 0, "too_close_to_tell": 2}}, "one-shot HSE06 against r²SCAN+rVV10": {"on_each_member's_sign": {"agree": 3, "disagree": 0}, "on_each_pair's_order": {"agree": 1, "disagree": 0, "too_close_to_tell": 2}, "mean_difference": 1.11, "mean_absolute_difference_as_percent_of_the_mean_size": 30.9, "mean_absolute_difference_in_changes_between_members_as_percent_of_their_mean_size": 120.0}, "HSE06 against r²SCAN+rVV10": {"on_each_member's_sign": {"agree": 3, "disagree": 0}, "on_each_pair's_order": {"agree": 1, "disagree": 0, "too_close_to_tell": 2}, "mean_difference": 0.853, "mean_absolute_difference_as_percent_of_the_mean_size": 23.8, "mean_absolute_difference_in_changes_between_members_as_percent_of_their_mean_size": 113.3}}}, {"quantity": "the crystal's ionisation energy through the film's faces, as their mean, in eV", "methods_and_checks": ["Single points, in VASP unless another code is named, on r²SCAN+rVV10 structures that the learned potential PET-MAD searched, at 0 K with static nuclei. One-shot HSE06 is HSE06's energy and levels on r²SCAN+rVV10's orbitals, without self-consistency. The crystals' ionisation energies in HSE06, one-shot or self-consistent, against 9 from photoemission on oxides and GaN: 7% off on average (our mark is 10%), and 3 are too large in size; the changes between them are 71% off (mark 50%), and 24 of 27 go the right way. This missed our marks. A search with twice the effort, from another seed, found a lower form, by over 0.02 J/m², in 3 of 34 films with an ending or moved ions that keep their phase. The largest gain was 0.09 J/m², or 8% of their mean surface energy. The records give the forms so found, but a film with no such start may have missed as much. With hydrogen on the faces, the levels depend on which of several nearly tied arrangements is lowest. In 33 of our first 94 watered films with several forms, those within 0.1 eV of each other differed by over 0.5 eV in the vacuum's step, and by up to 1.9 eV, or 30% of an ionisation energy. One-shot gaps are wider than self-consistent ones by 10% in TiO2, 32% in CeO2, and within 5% of them in our other compounds that had both."], "members": [{"member": "HfO2", "note": "The bare film that its change counts from is only metastable, 0.20 J/m² over one that has left the phase, in r²SCAN+rVV10.", "r²SCAN+rVV10": 6.74, "one-shot HSE06": 7.49, "HSE06": 7.47}, {"member": "ZrO2", "note": "The bare film that its change counts from is only metastable, 0.12 J/m² over one that has left the phase, in r²SCAN+rVV10.", "r²SCAN+rVV10": 6.66, "one-shot HSE06": 7.4, "HSE06": 7.38}, {"member": "Hf0.5Zr0.5O2", "note": "Its faces have over 11 μC/cm² of uncancelled charge. The bare film that its change counts from is only metastable, 0.12 J/m² over one that has left the phase, in r²SCAN+rVV10."}], "agreement": {"margin": 0.05, "all methods": {"on_each_member's_sign": {"agree": 2, "disagree": 0}, "on_each_pair's_order": {"agree": 1, "disagree": 0}}, "one-shot HSE06 against r²SCAN+rVV10": {"on_each_member's_sign": {"agree": 2, "disagree": 0}, "on_each_pair's_order": {"agree": 1, "disagree": 0}, "mean_difference": 0.745, "mean_absolute_difference_as_percent_of_the_mean_size": 11.1, "mean_absolute_difference_in_changes_between_members_as_percent_of_their_mean_size": 12.5}, "HSE06 against r²SCAN+rVV10": {"on_each_member's_sign": {"agree": 2, "disagree": 0}, "on_each_pair's_order": {"agree": 1, "disagree": 0}, "mean_difference": 0.725, "mean_absolute_difference_as_percent_of_the_mean_size": 10.8, "mean_absolute_difference_in_changes_between_members_as_percent_of_their_mean_size": 12.5}}}, {"quantity": "the energy of the change from the bare film, against free H2O at 0 K, in eV for each pair of charges", "methods_and_checks": ["Single points, in VASP unless another code is named, on r²SCAN+rVV10 structures that the learned potential PET-MAD searched, at 0 K with static nuclei. One-shot HSE06 is HSE06's energy and levels on r²SCAN+rVV10's orbitals, without self-consistency. It hasn't been checked against measurements. A search with twice the effort, from another seed, found a lower form, by over 0.02 J/m², in 3 of 34 films with an ending or moved ions that keep their phase. The largest gain was 0.09 J/m², or 8% of their mean surface energy. The records give the forms so found, but a film with no such start may have missed as much."], "members": [{"member": "HfO2", "note": "The bare film that its change counts from is only metastable, 0.20 J/m² over one that has left the phase, in r²SCAN+rVV10.", "r²SCAN+rVV10": -2.904, "r²SCAN": -2.774, "PBEsol": -2.549, "LDA": -2.7, "one-shot HSE06": -2.46, "HSE06": -2.451}, {"member": "ZrO2", "note": "The bare film that its change counts from is only metastable, 0.12 J/m² over one that has left the phase, in r²SCAN+rVV10.", "r²SCAN+rVV10": -2.421, "r²SCAN": -2.317, "PBEsol": -2.038, "LDA": -2.189, "one-shot HSE06": -2.031, "HSE06": -2.033}, {"member": "Hf0.5Zr0.5O2", "note": "Its faces have over 11 μC/cm² of uncancelled charge. The bare film that its change counts from is only metastable, 0.12 J/m² over one that has left the phase, in r²SCAN+rVV10.", "r²SCAN+rVV10": -2.63, "r²SCAN": -2.513, "PBEsol": -2.251, "LDA": -2.389, "one-shot HSE06": -2.188, "HSE06": -2.18}], "agreement": {"margin": 0.03, "all methods": {"on_each_member's_sign": {"agree": 3, "disagree": 0}, "on_each_pair's_order": {"agree": 3, "disagree": 0}}, "r²SCAN against r²SCAN+rVV10": {"on_each_member's_sign": {"agree": 3, "disagree": 0}, "on_each_pair's_order": {"agree": 3, "disagree": 0}, "mean_difference": 0.117, "mean_absolute_difference_as_percent_of_the_mean_size": 4.4, "mean_absolute_difference_in_changes_between_members_as_percent_of_their_mean_size": 5.4}, "PBEsol against r²SCAN+rVV10": {"on_each_member's_sign": {"agree": 3, "disagree": 0}, "on_each_pair's_order": {"agree": 3, "disagree": 0}, "mean_difference": 0.372, "mean_absolute_difference_as_percent_of_the_mean_size": 14.0, "mean_absolute_difference_in_changes_between_members_as_percent_of_their_mean_size": 5.8}, "LDA against r²SCAN+rVV10": {"on_each_member's_sign": {"agree": 3, "disagree": 0}, "on_each_pair's_order": {"agree": 3, "disagree": 0}, "mean_difference": 0.226, "mean_absolute_difference_as_percent_of_the_mean_size": 8.5, "mean_absolute_difference_in_changes_between_members_as_percent_of_their_mean_size": 7.7}, "one-shot HSE06 against r²SCAN+rVV10": {"on_each_member's_sign": {"agree": 3, "disagree": 0}, "on_each_pair's_order": {"agree": 3, "disagree": 0}, "mean_difference": 0.425, "mean_absolute_difference_as_percent_of_the_mean_size": 16.0, "mean_absolute_difference_in_changes_between_members_as_percent_of_their_mean_size": 11.2}, "HSE06 against r²SCAN+rVV10": {"on_each_member's_sign": {"agree": 3, "disagree": 0}, "on_each_pair's_order": {"agree": 3, "disagree": 0}, "mean_difference": 0.43, "mean_absolute_difference_as_percent_of_the_mean_size": 16.2, "mean_absolute_difference_in_changes_between_members_as_percent_of_their_mean_size": 13.5}}}, {"quantity": "the mean surface stress, in N/m", "methods_and_checks": ["Single points, in VASP unless another code is named, on r²SCAN+rVV10 structures that the learned potential PET-MAD searched, at 0 K with static nuclei. One-shot HSE06 is HSE06's energy and levels on r²SCAN+rVV10's orbitals, without self-consistency. It hasn't been checked against measurements. A search with twice the effort, from another seed, found a lower form, by over 0.02 J/m², in 3 of 34 films with an ending or moved ions that keep their phase. The largest gain was 0.09 J/m², or 8% of their mean surface energy. The records give the forms so found, but a film with no such start may have missed as much."], "members": [{"member": "HfO2", "note": "The bare film that its change counts from is only metastable, 0.20 J/m² over one that has left the phase, in r²SCAN+rVV10.", "r²SCAN+rVV10": -0.03}, {"member": "ZrO2", "note": "The bare film that its change counts from is only metastable, 0.12 J/m² over one that has left the phase, in r²SCAN+rVV10.", "r²SCAN+rVV10": 0.27}, {"member": "Hf0.5Zr0.5O2", "note": "Its faces have over 11 μC/cm² of uncancelled charge. The bare film that its change counts from is only metastable, 0.12 J/m² over one that has left the phase, in r²SCAN+rVV10."}]}, {"quantity": "the vacuum's level beside the polarisation's negative face, over that beside its positive one, in eV", "methods_and_checks": ["Single points, in VASP unless another code is named, on r²SCAN+rVV10 structures that the learned potential PET-MAD searched, at 0 K with static nuclei. One-shot HSE06 is HSE06's energy and levels on r²SCAN+rVV10's orbitals, without self-consistency. It hasn't been checked against measurements. A search with twice the effort, from another seed, found a lower form, by over 0.02 J/m², in 3 of 34 films with an ending or moved ions that keep their phase. The largest gain was 0.09 J/m², or 8% of their mean surface energy. The records give the forms so found, but a film with no such start may have missed as much. With hydrogen on the faces, the levels depend on which of several nearly tied arrangements is lowest. In 33 of our first 94 watered films with several forms, those within 0.1 eV of each other differed by over 0.5 eV in the vacuum's step, and by up to 1.9 eV, or 30% of an ionisation energy."], "members": [{"member": "HfO2", "note": "The bare film that its change counts from is only metastable, 0.20 J/m² over one that has left the phase, in r²SCAN+rVV10.", "r²SCAN+rVV10": -1.75, "r²SCAN": -1.76, "PBEsol": -1.56, "LDA": -1.5}, {"member": "ZrO2", "note": "The bare film that its change counts from is only metastable, 0.12 J/m² over one that has left the phase, in r²SCAN+rVV10.", "r²SCAN+rVV10": -1.55, "r²SCAN": -1.57, "PBEsol": -1.38, "LDA": -1.36}, {"member": "Hf0.5Zr0.5O2", "note": "Its faces have over 11 μC/cm² of uncancelled charge. The bare film that its change counts from is only metastable, 0.12 J/m² over one that has left the phase, in r²SCAN+rVV10.", "r²SCAN+rVV10": -1.65, "r²SCAN": -1.66, "PBEsol": -1.46, "LDA": -1.42}], "agreement": {"margin": 0.05, "all methods": {"on_each_member's_sign": {"agree": 3, "disagree": 0}, "on_each_pair's_order": {"agree": 3, "disagree": 0}}, "r²SCAN against r²SCAN+rVV10": {"on_each_member's_sign": {"agree": 3, "disagree": 0}, "on_each_pair's_order": {"agree": 3, "disagree": 0}, "mean_difference": -0.0133, "mean_absolute_difference_as_percent_of_the_mean_size": 0.8, "mean_absolute_difference_in_changes_between_members_as_percent_of_their_mean_size": 5.0}, "PBEsol against r²SCAN+rVV10": {"on_each_member's_sign": {"agree": 3, "disagree": 0}, "on_each_pair's_order": {"agree": 3, "disagree": 0}, "mean_difference": 0.183, "mean_absolute_difference_as_percent_of_the_mean_size": 11.1, "mean_absolute_difference_in_changes_between_members_as_percent_of_their_mean_size": 10.0}, "LDA against r²SCAN+rVV10": {"on_each_member's_sign": {"agree": 3, "disagree": 0}, "on_each_pair's_order": {"agree": 3, "disagree": 0}, "mean_difference": 0.223, "mean_absolute_difference_as_percent_of_the_mean_size": 13.5, "mean_absolute_difference_in_changes_between_members_as_percent_of_their_mean_size": 30.0}}}, {"quantity": "the polar shift in the film's middle, as a percentage of the crystal's", "methods_and_checks": ["Single points, in VASP unless another code is named, on r²SCAN+rVV10 structures that the learned potential PET-MAD searched, at 0 K with static nuclei. One-shot HSE06 is HSE06's energy and levels on r²SCAN+rVV10's orbitals, without self-consistency. It hasn't been checked against measurements. A search with twice the effort, from another seed, found a lower form, by over 0.02 J/m², in 3 of 34 films with an ending or moved ions that keep their phase. The largest gain was 0.09 J/m², or 8% of their mean surface energy. The records give the forms so found, but a film with no such start may have missed as much. With hydrogen on the faces, the levels depend on which of several nearly tied arrangements is lowest. In 33 of our first 94 watered films with several forms, those within 0.1 eV of each other differed by over 0.5 eV in the vacuum's step, and by up to 1.9 eV, or 30% of an ionisation energy."], "members": [{"member": "HfO2", "note": "The bare film that its change counts from is only metastable, 0.20 J/m² over one that has left the phase, in r²SCAN+rVV10.", "r²SCAN+rVV10": 107.0}, {"member": "ZrO2", "note": "The bare film that its change counts from is only metastable, 0.12 J/m² over one that has left the phase, in r²SCAN+rVV10.", "r²SCAN+rVV10": 112.0}, {"member": "Hf0.5Zr0.5O2", "note": "Its faces have over 11 μC/cm² of uncancelled charge. The bare film that its change counts from is only metastable, 0.12 J/m² over one that has left the phase, in r²SCAN+rVV10.", "r²SCAN+rVV10": 114.0}]}]}